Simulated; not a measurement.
{"formula": "BaSr4", "space_group": "R-3m", "property": "plasma frequency and Fermi velocity", "method": {"name": "r²SCAN", "program": "The DFT code and BoltzTraP2 26.3.1", "known_error": "In our tests on 28 metals, its plasma frequencies missed the measured ones by 13% in the median and were mostly too high, most of all in the magnets Fe and FeSn, at 1.7 and 2.6 times the measured."}, "notes": ["BoltzTraP2 interpolated the bands from 713 irreducible k-points. The sums over the Fermi surface are at 300 K, without spin–orbit coupling. The plasma frequency is Drude's, unscreened. All electrons are taken to have one mean free path λ, which isn't calculated. Correlations that make electrons heavier are left out.", "These are the figures of the magnetic order that is given, and can change much with that order."], "caution": "The crystal's structure or ground state is in some doubt; see the notes after the results.", "structure": {"cell": {"a": 4.376, "c": 53.49}, "sites": [["Ba", "3a", 0, 0, 0], ["Sr", "6c", 0, 0, 0.1993], ["Sr", "6c", 0, 0, 0.402]], "relaxed_in": "r²SCAN", "starting_structure": "a calculated one from the Materials Project"}, "values": {"plasma_frequency_eV": 1.35, "rms_fermi_velocity_1e5_m_per_s": 1.93, "resistivity_times_mean_free_path_1e-16_ohm_m2": 58.6, "lowest_plasma_frequency_eV": 0.95, "highest_plasma_frequency_eV": 1.51, "resistivity_times_mean_free_path_along_best_axis_1e-16_ohm_m2": 48.7, "resistivity_times_mean_free_path_along_worst_axis_1e-16_ohm_m2": 98.5}, "ground_state": {"method": "r²SCAN", "program": "dft", "energy_above_hull_meV_per_atom": 0, "magnetic_order": "antiferromagnetic"}, "notes_on_the_results": {"notes": ["The plasma frequency is 1.51 eV in the ab plane and 0.95 along c, with a root mean square of 1.35. On their own k-mesh, these sums have 1.11 states per eV and atom at the Fermi level.", "The resistivity times λ is 48.7 × 10⁻¹⁶ Ω m² in the ab plane and 98.5 along c, with a harmonic mean of 58.6.", "The remaining notes are on the crystal's structure and ground state.", "DFT often gives a metal weak moments that the real one lacks, so this one's may not be real."]}, "run_times": {"this_property": ["r²SCAN single point with band energies, 9 runs (10 atoms, 169 k-points, spin-polarised): from 23 s (bands at 16 k-points) to 3.0 min (bands at 713 k-points) on 16 vCPUs (AMD EPYC), summing to 12 min.", "BoltzTraP2, band interpolation and Boltzmann transport, 5 runs (10 atoms): from 2 s (32 bands, 16 irreducible k-points) to 11 s (34 bands, 713 irreducible k-points) on 4 vCPUs (AMD EPYC), summing to 24 s.", "Together these used 3.2 vCPU-hours."]}}